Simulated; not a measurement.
{"formula": "Ca3Cu4Ga2", "space_group": "C2/m", "property": "Bader charges", "method": {"name": "r²SCAN, with Bader's analysis of the density", "program": "our DFT code", "known_error": "In our tests on over 100 crystals, our DFT code's and VASP's mean charges of an element differed by 0.01 e in the median, and by about 0.3 e at most, in perchlorates, where our DFT code's match a calculation with all the electrons."}, "notes": ["Sites are numbered by element in the order of the structure's list, and are given only where an element's atoms differ by 0.05 e or more.", "A Bader charge is not an oxidation state: in a salt it's usually smaller, and in an alloy it also counts how the atoms share the space.", "Our own script averages the atoms' charges, and gives any maximum of the density on a bond between two like atoms of a non-metal or metalloid to those atoms.", "Electrons between the atoms, as in an electride, count as an atom's unless the density has a maximum there."], "values": {"mean_charges_e": {"Ca": 1.35, "Cu": -0.7, "Ga": -0.63}, "charges_of_unlike_sites_e": {"Ca1": 1.39, "Ca2": 1.33, "Cu1": -0.81, "Cu2": -0.58}, "mean_basin_volumes_Å3": {"Ca": 15.1, "Cu": 20.8, "Ga": 24.8}}, "structure": {"cell": {"a": 10.419, "b": 4.243, "c": 8.217, "beta": 101.67}, "sites": [["Ca", "2a", 0, 0, 0], ["Ca", "4i", 0.3768, 0, 0.6173], ["Cu", "4i", 0.0855, 0, 0.6375], ["Cu", "4i", 0.2545, 0, 0.9172], ["Ga", "4i", 0.3211, 0, 0.2224]], "relaxed_in": "r²SCAN", "starting_structure": "a calculated one from the Open Quantum Materials Database"}, "ground_state": {"method": "r²SCAN", "program": "our DFT code", "energy_above_hull_meV_per_atom": 0, "magnetic_order": "none"}, "run_times": {"this_property": ["Our DFT code, r²SCAN single point with Bader charges (9 atoms, 480 k-points): 18 s on 16 vCPUs (AMD EPYC)."]}}